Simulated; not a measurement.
{"formula": "LaYPdAg", "space_group": "Amm2", "property": "electric field gradients and quadrupole couplings", "method": {"name": "r²SCAN", "program": "our DFT code", "known_error": "In our tests on 74 crystals, 83 quadrupole couplings of various elements lay typically 10% from the measured ones, and within 25% four times in five, though small ones can be far off."}, "notes": ["The gradients are for atoms at rest. Vzz is the tensor's principal value of largest size. A coupling is the size of eQVzz/h, for the isotope's tabulated quadrupole moment Q (Stone, IAEA, INDC(NDS)-0833, 2021).", "The gradient at Pd is what is left of large parts that cancel. In our repeats of gradients over 0.3 × 10²¹ V/m² that passed our other checks, our DFT code's and VASP's sizes differed by over a quarter at 3 of 36 sites of Pd and 12 of 55 of Pt."], "caution": "Some of these results are doubtful; see the notes after them.", "values": {"sites": {"La": {"Vzz_1e21_V_per_m2": -5.48, "asymmetry": 0.61, "Vzz_axis": "along a", "isotope": "139La", "quadrupole_coupling_size_MHz": 27.3, "highest_NQR_line_MHz": 5.62}, "Y": {"Vzz_1e21_V_per_m2": 2.78, "asymmetry": 0.08}, "Pd": {"Vzz_1e21_V_per_m2": -10.8, "asymmetry": 0.87, "isotope": "105Pd", "quadrupole_coupling_size_MHz": 173, "highest_NQR_line_MHz": 46.8}, "Ag": {"Vzz_1e21_V_per_m2": 7.06, "asymmetry": 0.38}}}, "structure": {"cell": {"a": 4.825, "b": 3.91, "c": 10.739}, "sites": [["La", "2a", 0, 0, 0], ["Y", "2b", 0.5, 0, 0.2768], ["Pd", "2a", 0, 0, 0.7251], ["Ag", "2b", 0.5, 0, 0.5634]], "relaxed_in": "r²SCAN", "starting_structure": "a calculated one from the Alexandria database"}, "ground_state": {"method": "r²SCAN", "program": "our DFT code", "energy_above_hull_meV_per_atom": 44, "magnetic_order": "none"}, "notes_on_the_results": {"notes": ["At Y, Pd and Ag, a coarser mesh of k-points may change the gradient by up to a quarter, or by 0.04 × 10²¹ V/m² where it is small.", "Where the asymmetry is near 1, Vzz's sign and axis say little."]}, "run_times": {"this_property": ["Our DFT code, r²SCAN single point with electric field gradients, 2 runs (4 atoms): 27 s (4,320 k-points) and 49 s (9,996 k-points) on 16 vCPUs (AMD EPYC)."]}}